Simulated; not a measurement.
{"formula": "CdInPS", "space_group": "R3m", "property": "point defect", "of": {"defect": "Li on Cd's site"}, "method": {"name": "r²SCAN+rVV10 supercell at one k-point, searched from several starting structures in PBEsol, corrected for its size, and set against HSE06's band edges", "program": "VASP 6.6.1, with our DFT code for the band edges and the permittivity, and pydefect 0.10.1 for the correction", "known_error": "Twenty-four acceptors' levels were 0.26 eV from measured ones on average, and mostly too deep, and localised holes were up to 0.8 eV too deep; formation energies were 0.5 eV off for Schottky and Frenkel pairs, nearly all in halides, and a like calculation of neutral oxygen vacancies was 0.8 eV off."}, "notes": ["Charges from +1 to −1 were calculated, in a supercell of 48 atoms whose images lie 11.0 Å apart. There, at one mean-value k-point, away from Γ, VASP relaxed ten defect structures with PBEsol, and then, with r²SCAN+rVV10, the best at each charge that the defect held. A relaxation stops, often at its first step in the second functional, once it is predicted to gain under 4 meV more in the first or 8 meV in the second, and that gain is counted. One that runs out of steps may have up to 50 meV left. The size correction (after Kumagai and Oba) uses a static permittivity of 10.6 to 10.8 by axis.", "Only the nearest neighbours are listed, so longer bonds may be left out.", "The remaining notes are on the crystal's structure and ground state.", "The gap in r²SCAN+rVV10 is typically 20 to 30% too narrow, by our tests."], "caution": "Some of these results are doubtful; see the notes after them.", "values": {"host_band_gap_eV": 1.58, "stable_charges": [0, -1], "further_charges_may_be_stable": true, "transition_levels": [{"charges": "0/-1", "above_valence_band_eV": 0.28, "below_conduction_band_eV": 1.3, "kind": "hole localised at the defect"}], "formation_energy_with_fermi_level_at_valence_band_top_eV": {"0": 1.25, "-1": 1.52}, "formation_energy_with_fermi_level_in_mid_gap_eV": 0.73, "growth_for_these_energies": {"favours_the_defect": "most", "chemical_potentials_from_elements_at_0_K_eV": {"Li": -1.75, "Cd": -0.53}, "in_equilibrium_with": ["the phases into which the crystal would decompose, in its place", "solid CdS from the Materials Project", "solid InP from the Materials Project", "solid CdP₄ from the Materials Project", "solid Li₂S from the Materials Project", "solid LiInS₂ from the Materials Project"]}, "unpaired_electrons": {"0": 1, "-1": 0}, "capture_of_a_carrier": {"charge_before": 0, "captures": "electron", "zero_phonon_line_eV": 1.3, "relaxation_energy_eV": 0.57, "mean_phonon_energy_meV": 23, "huang_rhys_factor": 24.5, "classical_barrier_to_nonradiative_capture_eV": 0.24, "emission_peak_if_radiative_eV": 0.74, "emission_width_at_300_K_eV": 0.42}}, "structure": {"cell": {"a": 4.148, "c": 20.371}, "sites": [["Cd", "3a", 0, 0, 0], ["In", "3a", 0, 0, 0.4966], ["P", "3a", 0, 0, 0.1242], ["S", "3a", 0, 0, 0.6208]], "relaxed_in": "r²SCAN+rVV10", "starting_structure": "a calculated one, made by putting other elements into a structure from the Materials Project or the Crystallography Open Database and relaxing it with the learned potential PET-OMat"}, "ground_state": {"method": "r²SCAN+rVV10", "program": "our DFT code", "energy_above_hull_meV_per_atom": 12, "magnetic_order": "none"}, "notes_on_the_results": {"notes": ["Aligned by the mean electrostatic potential, HSE06's valence-band top lies 0.25 eV below r²SCAN+rVV10's, and its conduction-band bottom 0.19 eV above r²SCAN+rVV10's, whose gap is 1.14 eV with the supercell's settings. Unless it is said below, a deep level stays put while those edges move, so its depth changes by that edge's shift.", "At the level (0/−1) the hole is localised on a single P (one with 3 In and 1 Li neighbours). Its energy is taken from the orbital that it empties, in the distorted cell with that orbital filled, since r²SCAN would spread it out, and moves with the valence-band top from r²SCAN to HSE06. It isn't known whether the defect can turn positive, since no starting structure put a second hole into the first one's distortion.", "At a charge of −1, it has 3 S at 2.45 Å and 1 P at 2.51 Å, where Cd had 1 P at 2.53 Å and 3 S at 2.57 Å. At a charge of 0 the defect has the localised hole. 54% of its orbital is on one P, with 6% on one S nearby. The P's 3 bonds to In, of 2.50 Å, lengthen by 0.05 Å, and its bond to Li, of 2.51 Å, lengthens by 0.49 Å. The P moves 0.39 Å relative to those neighbours.", "These energies put the crystal 12 meV per atom above its competing phases of other formulas, which is within the functional's error, so it is taken as level with them, which narrows the chemical potentials' range or fixes them.", "At a charge of 0 the defect can capture an electron from the conduction-band bottom, which frees 1.30 eV. The atoms then move, by 4.0 amu^½ Å in mass-weighted distance, and give 0.57 eV to phonons, so the emission peaks at 0.74 eV. Of that relaxation, 0.10 eV is the correction for the cell's size, mostly for the ions' polarisation beyond it. The motion and its forces are only those within the cell. By the forces that set off that motion, the phonons' mean energy is 23 meV, and so the Huang–Rhys factor is 25. That makes the band 0.27 eV wide at half its height in the cold, and 0.42 eV at 300 K. The two states' parabolas cross 0.24 eV up, which is the classical barrier to capture without light. Any error in HSE06's gap passes into these energies. Stiff modes rule the phonons' mean energy, so the Huang–Rhys factor is a lower bound. In our tests in GaN, this method's emission peaks were 0.15 to 0.9 eV too low.", "With the Fermi level at the valence-band top, the formation energy is 2.52 eV at a charge of +1. By these runs that charge is never stable, and in a larger cell the defect may not keep it.", "With the Fermi level less than 0.06 eV below the conduction-band bottom its energy is below zero, so it would form until it had pushed the Fermi level back."]}, "run_times": {"this_property": ["Our DFT code, r²SCAN single point, 2 runs (4 atoms): 5 s (108 k-points) and 9 s (392 k-points) on 4 vCPUs (AMD EPYC).", "Our DFT code, r²SCAN single point with band energies, 2 runs (4 atoms, 108 k-points): 5 s (bands at 3 k-points) and 8 s (bands at 68 k-points) on 4 vCPUs (AMD EPYC).", "Our DFT code, HSE06 single point (4 atoms, 196 k-points): 12 s on 16 vCPUs (AMD EPYC).", "Our DFT code, r²SCAN single point with band energies (4 atoms, 196 k-points, bands at 4 k-points): 5 s on 4 vCPUs (AMD EPYC 9R45).", "Our DFT code, r²SCAN DFPT Γ-point phonons, permittivity and Born charges with their ground state (4 atoms, 256 k-points, 864-point k-mesh for the density and further k-points of its own for the field's response): 62 s on 4 vCPUs (Intel Xeon 6975P-C).", "pydefect, finite-size charge corrections, 12 runs: 2 to 3 s each on 4 vCPUs (AMD EPYC), summing to 33 s.", "Its runs, timed or not, include those on the perfect crystal, and any on an element, but not those behind its hull of competing phases."]}}